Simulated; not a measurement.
{"formula": "PaFe3B", "space_group": "Pm-3m", "property": "electric field gradients and quadrupole couplings", "method": {"name": "r²SCAN", "program": "dft", "known_error": "In our tests on 74 crystals, none a known magnet or with a U, 83 quadrupole couplings lay typically 10% from the measured ones, but small ones can be far off, and in four salts with nearly degenerate d orbitals Fe's Mössbauer splittings were mostly 1.6 to 3 times too large."}, "notes": ["The gradients are for atoms at rest. Vzz is the tensor's principal value of largest size.", "Spin–orbit coupling is left out, which can move the gradients at and beside Pa. In our tests it moved some heavy elements' by next to nothing, and Bi's in Bi₂Se₃ by over half.", "The gradients are those of the magnetic state, whose order, uneven filling of the orbitals or slight distortion can give a site a gradient or an asymmetry that the structure's symmetry forbids. Where it makes a site's atoms differ, the largest is given.", "The remaining notes are on the crystal's structure and ground state.", "Few compounds of Pa have been made, so a missing competing phase is likelier than usual.", "r²SCAN puts the magnetic metals Cr, Fe and Co too low in energy beside many of their compounds, so one that has been made can seem unstable, most of all where that element is among its competing phases.", "A partly filled 5f shell has several states in r²SCAN, and a calculation can end in one that is up to 0.1 eV per atom above the lowest, with another gap and another ranking of the magnetic orders. In our tests, r²SCAN's volumes for metals with moments on uranium, plutonium or americium ran from 6% too small to 15% too large.", "The ground state's moments on protactinium are the spins alone, without the orbital moments that spin–orbit coupling brings. The real moments on protactinium, and their order, may be quite different, and in many such metals they vanish.", "DFT can miss strong correlation in the 5f bands of protactinium, so the real states at the Fermi level may be quite different.", "r²SCAN can give a metal moments that are too large, or that the real one lacks, and can choose the wrong order."], "values": {"sites": {"Pa": {"Vzz_1e21_V_per_m2": 0.0}, "Fe": {"Vzz_1e21_V_per_m2": -4.77, "asymmetry": 0.0, "Vzz_axis": "along ⟨100⟩ (towards a neighbouring B)"}, "B": {"Vzz_1e21_V_per_m2": 0.0}}}, "structure": {"cell": {"a": 3.95}, "sites": [["Pa", "1a", 0, 0, 0], ["Fe", "3c", 0, 0.5, 0.5], ["B", "1b", 0.5, 0.5, 0.5]], "relaxed_in": "r²SCAN", "starting_structure": "a calculated one from the Open Quantum Materials Database"}, "ground_state": {"method": "r²SCAN", "program": "dft", "energy_above_hull_meV_per_atom": 127, "magnetic_order": "ferrimagnetic"}, "notes_on_the_results": {"notes": ["Among the atoms of Fe, Vzz lies along 3 different directions.", "By Löwdin's projections, Fe's d orbitals hold 6.91 electrons, and dxy + dx²−y² − (dxz + dyz)/2 − dz² is +0.16, with z along the axis of Vzz. These counts move charge from anions to cations, so they compare only between sites with like neighbours, and to about 0.03 electron. A positive imbalance makes Vzz more positive, but uneven p orbitals, which aren't counted, often outweigh it."]}, "run_times": {"this_property": ["r²SCAN single point with electric field gradients, 2 runs (5 atoms, spin-polarised): 69 s (3,456 k-points) and 1.7 min (6,912 k-points) on 4 vCPUs (Intel Xeon).", "r²SCAN single point (5 atoms, 1,458 k-points, spin-polarised): 30 s on 4 vCPUs (Intel Xeon).", "Together these used 13 vCPU-minutes."]}}